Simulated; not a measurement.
{"formula": "Y2Ti2O5S2", "space_group": "I4/mmm", "property": "lattice thermal conductivity", "of": {"temperature_K": 300}, "method": {"name": "the phonons' Boltzmann equation with three-phonon, four-phonon and isotope scattering, and wave-like tunnelling between branches, on forces from r²SCAN", "program": "The DFT code, phono3py 4.13 and FourPhonon 1.3, with our own scripts for the force constants", "known_error": "In our test of r²SCAN near 300 K on 44 crystals that are bonded in three dimensions, it lay typically 13% above single crystals' measured values and 50% above polycrystals', and one in ten was off by a factor of 2."}, "notes": ["The crystal is taken as perfectly ordered, and any mixing of its elements on one kind of site, as in a solid solution, would usually lower the conductivity, and greatly if their masses differ widely.", "The conductivity is a mean over directions, for the perfect lattice as it is at 0 K, whether or not that survives to this temperature.", "The force constants were fitted to the forces in 80 randomly displaced supercells, with Born charges found by perturbation theory with r²SCAN.", "The strongest bonds set the cubic forces' share, which says little of a loosely held atom.", "The carriers' medians are weighted by the heat that each mode carries, and that of the free path needn't be the product of the other two. These medians follow whichever modes still carry the heat, so more scattering can raise them.", "The carriers' speed along a direction is only its part that way, and the figures that name no direction are of the mean.", "Branches are counted from the lowest at each wavevector.", "The phonons' mesh has 726 wavevectors, and a listed mode's share of the heat is that of all its equivalent wavevectors together. The modes nearest Γ also stand for the longer waves that the mesh misses, so their shares, and those of the lowest frequencies, depend on the mesh.", "Tunnelling between branches is in the conductivity, and is left out of the shares of the heat and of the medians.", "An element's sites are numbered in the order in which the structure lists them.", "Wavevectors q are in the reciprocal axes of the conventional cell.", "The remaining notes are on the crystal's structure and ground state.", "The gap in r²SCAN is typically 20 to 30% too narrow, by our tests."], "structure": {"cell": {"a": 3.77, "c": 22.965}, "sites": [["Y", "4e", 0, 0, 0.3339], ["Ti", "4e", 0, 0, 0.0783], ["O", "2a", 0, 0, 0], ["O", "8g", 0, 0.5, 0.0991], ["S", "4e", 0, 0, 0.2047]], "relaxed_in": "r²SCAN", "starting_structure": "a calculated one from the Materials Project"}, "values": {"conductivity_W_per_m_K": 7.2, "conductivity_by_axis_W_per_m_K": {"a": 9.0, "b": 9.0, "c": 3.7}, "isotopically_pure_conductivity_W_per_m_K": 7.2, "conductivity_in_100_nm_grains_W_per_m_K": 5.1, "conductivity_by_axis_within_one_100_nm_grain_W_per_m_K": {"a": 6.7, "b": 6.7, "c": 2.0}, "frequency_below_which_heat_is_carried_in_100_nm_grains_cm-1": {"50%": 115, "90%": 331}, "percent_of_heat_by_the_lowest_three_branches_in_100_nm_grains": 44, "lattice_thermal_diffusivity_mm2_per_s": 3.2, "isochoric_heat_capacity_MJ_per_m3_K": 2.26, "heat_carriers": {"median_free_path_nm": 27, "median_speed_km_per_s": 3.5, "median_lifetime_ps": 6.8, "percent_of_heat_capacity_that_carries_half_the_heat": 1.3}, "heat_carriers_along_the_best_direction": {"median_speed_km_per_s": 3.0, "median_lifetime_ps": 5.9, "percent_of_heat_capacity_that_carries_half_the_heat": 1.1}, "heat_carriers_along_the_worst_direction": {"median_speed_km_per_s": 2.8, "median_lifetime_ps": 30, "percent_of_heat_capacity_that_carries_half_the_heat": 0.1}, "frequency_below_which_heat_is_carried_cm-1": {"50%": 83, "90%": 284}, "percent_of_heat_by_frequency_cm-1": {"0 to 50": 26, "50 to 100": 33, "100 to 150": 16, "150 to 200": 5, "200 to 250": 5, "250 to 300": 6, "300 to 350": 3, "350 to 400": 3, "over 400": 3}, "percent_of_heat_by_branch": {"1": 21, "2": 23, "3": 15, "4": 8, "5": 6, "6": 3, "7 to 33": 25}, "modes_that_carry_the_most_heat": [{"branch": 2, "at": "q = (1/11, 0, 1/3)", "equivalent_wavevectors": 8, "frequency_cm-1": 43, "speed_km_per_s": 4.5, "lifetime_ps": 30, "percent_of_heat": 4.4}, {"branch": 1, "at": "q = (1/11, 0, 0)", "equivalent_wavevectors": 4, "frequency_cm-1": 29, "speed_km_per_s": 3.8, "lifetime_ps": 57, "percent_of_heat": 3.9}, {"branch": 2, "at": "q = (1/11, 0, 0)", "equivalent_wavevectors": 4, "frequency_cm-1": 40, "speed_km_per_s": 4.7, "lifetime_ps": 35, "percent_of_heat": 3.5}, {"branch": 3, "at": "q = (1/11, 0, 1/3)", "equivalent_wavevectors": 8, "frequency_cm-1": 68, "speed_km_per_s": 6.9, "lifetime_ps": 9.8, "percent_of_heat": 3.3}, {"branch": 3, "at": "q = (1/11, 0, 0)", "equivalent_wavevectors": 4, "frequency_cm-1": 62, "speed_km_per_s": 7.3, "lifetime_ps": 12, "percent_of_heat": 2.9}, {"branch": 2, "at": "q = (0, 0, 1/3)", "equivalent_wavevectors": 2, "frequency_cm-1": 16, "speed_km_per_s": 3.3, "lifetime_ps": 230, "percent_of_heat": 2.8}, {"branch": 1, "at": "q = (0, 0, 1/3)", "equivalent_wavevectors": 2, "frequency_cm-1": 16, "speed_km_per_s": 3.3, "lifetime_ps": 230, "percent_of_heat": 2.8}, {"branch": 1, "at": "q = (1/11, 0, 1/3)", "equivalent_wavevectors": 8, "frequency_cm-1": 34, "speed_km_per_s": 3.5, "lifetime_ps": 30, "percent_of_heat": 2.7}], "heat_capacity_weighted_anharmonic_linewidth_percent_of_frequency": 2.8, "cubic_forces_at_classical_thermal_displacements_percent_of_harmonic": 15, "four_phonon_percent_of_heat_carrying_phonons_scattering": 6, "tunnelling_percent_of_conductivity": 7}, "ground_state": {"method": "r²SCAN", "program": "dft", "energy_above_hull_meV_per_atom": 0, "magnetic_order": "none"}, "notes_on_the_results": {"notes": ["The conductivity would be 6% higher without four-phonon scattering, and 1% lower in the relaxation-time approximation.", "Our own correction for the longest sound waves, which phono3py's mesh samples poorly, gives 11% of the conductivity.", "The grains' walls are taken to scatter every phonon. The conductivity in grains includes 0.50 W/(m K) of tunnelling, which was calculated again with the walls' scattering added to the modes' widths. The values by axis within one grain include tunnelling.", "Tunnelling isn't calculated again for the mean values without four-phonon scattering and with one isotope of each element, but is held at 0.50 W/(m K).", "By the fitted force constants, the lowest optical mode at Γ is 74 cm⁻¹, moving the atoms mostly perpendicular to c, with 52% of its kinetic energy on Y, 23% on Ti and 16% on O (16% on O2); and the lowest mode of the waves that double the cell, at the zone-boundary point q = (0, 0, 1), is 40 cm⁻¹, moving the atoms mostly perpendicular to c, with 50% of its kinetic energy on Y, 18% on S, 16% on Ti and 15% on O (15% on O2). A mode can be low because its atoms are heavy, so these shares needn't show which atom is held most loosely.", "A separate calculation of its harmonic spectrum, by frozen waves, found no imaginary mode at its own wavevectors."]}, "run_times": {"this_property": ["Drawing of randomly displaced supercells: 2 s on 4 vCPUs (AMD EPYC).", "r²SCAN single point, 66 runs: from 7 s (55 atoms, 2×2×2 k-mesh) to 22 s (55 atoms, 18 k-points) on 16 vCPUs, summing to 13 min.", "r²SCAN single point, 18 runs: from 12 s to 49 s (both of those: 33 atoms, 12 k-points) on 4 vCPUs, summing to 7.1 min.", "r²SCAN DFPT permittivity and Born charges with their ground state (11 atoms, 128 k-points, further k-points of its own for the field's response): 43 s on 4 vCPUs (Intel Xeon 6975P-C).", "phono3py and FourPhonon, phonon Boltzmann transport with three-phonon scattering and randomly sampled four-phonon processes, after a fit of force constants to given forces (11 atoms, 726 three-phonon q-points): 2.9 min on 16 vCPUs (Intel Xeon).", "Together these used 4.8 vCPU-hours."]}}